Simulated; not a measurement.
{"formula": "CsCrV2O7", "space_group": "P2/c", "property": "magnetic ordering temperature, exchange couplings and magnons", "method": {"name": "r²SCAN+U (U = 1 eV on Cr and 1 eV on V) fit to collinear orders' energies, with a classical Monte Carlo", "program": "The DFT code and UppASD 6.0.2", "known_error": "On oxides and fluorides with a U it was mostly too low, and came within a quarter of the measured ordering temperature for 7 of 9 in our first test but only 1 of 11 in a second, where it gave 0.1 to 2 times the measured one, and it was far too high for a ferromagnetic iodide."}, "notes": ["These values belong to the calculated collinear order, which may well not be the real one, and another order would have others.", "The couplings are from the energies of collinear orders, with the relaxed crystal held. 15 runs were made, in cells of up to 44 atoms. The k-meshes have 18 to 36 points.", "The Curie–Weiss temperature is much rougher than an ordering temperature, and can have the wrong sign where couplings compete.", "A coupling's neighbours are the number of such pairs that an atom of its first site has, on average.", "With the same couplings, quantum spins S would have mean-field and Curie–Weiss temperatures (S + 1)/S times as large as these classical ones.", "With a U the couplings and magnons may still be too strong. Classical spins order too low, which can hide that in the temperature.", "The remaining notes are on the crystal's structure and ground state.", "In our tests on oxides, the gap in r²SCAN with a U missed measured ones by 0.5 eV on average, and was about as often too wide as too narrow.", "r²SCAN+U can choose the wrong magnetic order, or give one to a crystal that really has none."], "caution": "Some of these results are doubtful; see the notes after them.", "values": {"curie_temperature_K": 13, "mean_field_temperature_K": 26, "curie_weiss_temperature_K": 26, "model_keeps_the_order": true, "magnon_bandwidth_meV": 7.2, "mean_spins_with_what_they_induce_μB": {"Cr": 3.0}, "chief_couplings": [{"pair": "Cr–Cr", "distance_Å": 3.44, "neighbours": 2, "J_meV": 1.51}, {"pair": "Cr–Cr", "distance_Å": 4.89, "neighbours": 2, "J_meV": 0.69}, {"pair": "Cr–Cr", "distance_Å": 5.98, "neighbours": 4, "J_meV": 0.6}, {"pair": "Cr–Cr", "distance_Å": 6.89, "neighbours": 2, "J_meV": -0.03}]}, "structure": {"cell": {"a": 8.85, "b": 4.892, "c": 6.888, "beta": 100.51}, "sites": [["Cs", "2e", 0, 0.3826, 0.25], ["Cr", "2b", 0.5, 0.5, 0], ["V", "4g", 0.3402, 0.0044, 0.1257], ["O", "2f", 0.5, 0.7145, 0.25], ["O", "4g", 0.172, 0.1192, 0.6258], ["O", "4g", 0.3083, 0.3208, 0.0244], ["O", "4g", 0.3951, 0.1588, 0.3897]], "relaxed_in": "r²SCAN+U (U = 1 eV on Cr and 1 eV on V)", "starting_structure": "a calculated one from the Materials Project"}, "ground_state": {"method": "r²SCAN+U", "program": "dft", "energy_above_hull_meV_per_atom": 14, "magnetic_order": "ferromagnetic", "kind_of_order_is_decided_in_this_method": false}, "notes_on_the_results": {"notes": ["They are fitted to E = −Σ J e·e over pairs of unit vectors, so a positive J favours parallel spins. There are 5 couplings, out to 8.9 Å, which take in those of longer bonds. Of the couplings, 1 is too small to tell from none, and taken as none. The fit misses the energies by 0.02 meV per spin, where those energies span 5.4 meV per spin.", "All of one atom's couplings add up to: Cr +6.71 meV.", "In the model this order is stable against every small turn, so no spiral, canting or other order lies lower.", "In one direction its order has next to no stiffness, since its layers or chains are hardly coupled or since couplings cancel, and a lone layer or chain of such spins never quite orders. So the Monte Carlo's figure is only an estimate: the temperature at which the order spreads across the finite sample that was simulated, or across one of its layers. Whether and where the real crystal orders would depend on its anisotropy and on quantum fluctuations, which are left out.", "The magnons are from linear spin-wave theory without anisotropy, and some spins twist almost freely, at least in one direction, so no stiffness is given for the long waves.", "The remaining notes are on the crystal's structure and ground state.", "The magnetic order is undecided, since the lowest states are too close to rank with confidence."]}, "run_times": {"this_property": ["r²SCAN+U single point, 14 runs (spin-polarised): from 12 s (22 atoms, 36 k-points) to 36 s (44 atoms, 18 k-points) on 16 vCPUs (AMD EPYC), summing to 4.4 min.", "r²SCAN+U single point (22 atoms, 36 k-points, spin-polarised): 33 s on 4 vCPUs (AMD EPYC).", "UppASD, classical Heisenberg Monte Carlo temperature scan with the model's ground state and spin waves (2 spins and 10 couplings per cell, supercells of some thousands of spins): 47 s on 16 vCPUs (AMD EPYC).", "Together these used 85 vCPU-minutes."]}}